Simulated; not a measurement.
{"formula": "La3MoO7", "space_group": "P2_12_12_1", "property": "surface energy and band edges", "of": {"face": "(0 1 1)", "terminations": ["half a plane of O, with O at 0.28 Å, O at 0.51 Å, 2 O at 0.75 Å, 2 O at 0.96 Å, La6Mo2 at 1.50 Å, 2 O at 2.04 Å, 2 O at 2.25 Å, O at 2.49 Å, O at 2.72 Å, 2 O at 3.04 Å and 2 O at 3.70 Å beneath it as cut", "half a plane of O, with 2 O at 0.62 Å, O at 0.77 Å, O at 0.92 Å, 2 O at 1.06 Å, 2 La at 1.38 Å, La2Mo2 at 1.60 Å, 2 La at 1.82 Å, 2 O at 2.15 Å, O at 2.28 Å, O at 2.43 Å, 2 O at 2.58 Å, 2 O at 3.24 Å and O at 3.56 Å beneath it as cut"]}, "method": {"name": "r²SCAN+U (U = 2.7 eV on Mo) on a slab", "program": "dft"}, "notes": ["Those differ slightly, which adds to the error of any difference between the runs, and can by itself fail a check.", "The cut leaves half of one plane on each side, and a face that ends in a whole plane can have very different values.", "The cut breaks 14.5 La–O (2.42 to 3.04 Å) and 1.9 Mo–O (2.08 Å) bonds per nm², for the two new faces together.", "The slab's two sides differ, so its energy and stress are their means, and any pair of numbers is in the order of the terminations.", "In the slab, the orbitals that have a U started from the crystal's own filling. The free atoms were slightly shaken. The outer ions' other fillings weren't searched, and one may lie lower.", "The slab is bare and stoichiometric. A learned potential (PET-OMat) chose its cut and starting positions, from which r²SCAN+U relaxed it, with its middle held.", "The remaining notes are on the crystal's structure and ground state.", "The gap in r²SCAN+U may be too narrow, but a U on Mo or W can also open a gap in a crystal that is really a metal.", "r²SCAN+U can choose the wrong magnetic order, or give one to a crystal that really has none.", "A U can give moments to a compound with one d electron that really has none, as it does the metal SrVO₃, and VO₂, whose ions really pair."], "caution": "Some of these results are doubtful; see the notes after them.", "structure": {"cell": {"a": 7.653, "b": 7.739, "c": 11.097}, "sites": [["La", "4a", 0.0293, 0.0093, 0.2462], ["La", "4a", 0.1918, 0.2537, 0.5198], ["La", "4a", 0.2014, 0.2446, 0.9655], ["Mo", "4a", 0.0028, 0.499, 0.7499], ["O", "4a", 0.0103, 0.7618, 0.3813], ["O", "4a", 0.0392, 0.7479, 0.118], ["O", "4a", 0.0757, 0.2555, 0.742], ["O", "4a", 0.1277, 0.5532, 0.6112], ["O", "4a", 0.1747, 0.9652, 0.6291], ["O", "4a", 0.1927, 0.5313, 0.8692], ["O", "4a", 0.2113, 0.9625, 0.8709]], "relaxed_in": "r²SCAN+U (U = 2.7 eV on Mo)", "starting_structure": "a calculated one from the Materials Project", "slab": {"atoms": 88, "thickness_A": 12.7, "surface_cell": {"a": 7.65, "b": 13.53, "gamma": 90.0}}}, "values": {"mean_surface_energy_J_per_m2": null, "ionisation_energy_eV": null, "electron_affinity_eV": null}, "ground_state": {"method": "r²SCAN+U", "program": "dft", "energy_above_hull_meV_per_atom": 0, "magnetic_order": "antiferromagnetic"}, "notes_on_the_results": {"notes": ["The slab, or the cell that it's set against, may not have kept the crystal's state of spins and orbitals. So its figures are unreliable, and none is given as a value."], "on_the_method": {"known_error": "None applies, since it gives no value."}}, "run_times": {"this_property": ["The learned potential PET-OMat, first guess at the structure, which DFT may not use (44 atoms): 12 s on 4 vCPUs (AMD EPYC).", "The learned potential PET-OMat, screening and relaxations of candidate slabs, 4 runs: from 3.1 min (at most 96 atoms, 1 face) to 11 min (at most 200 atoms, 6 faces) on 16 vCPUs (AMD EPYC), summing to 27 min.", "r²SCAN+U single point, 16 runs (spin-polarised): from 42 s (44 atoms, 24 k-points) to 13 min (132 atoms, 6 k-points, cell with vacuum) on 16 vCPUs (AMD EPYC), summing to 58 min.", "r²SCAN+U relaxation in a fixed cell, 10 runs (spin-polarised): from 95 s (44 atoms, 24 k-points, 6 steps) to 15 min (88 atoms, 6 k-points, cell with vacuum, 11 steps) on 16 vCPUs (AMD EPYC), summing to 72 min.", "r²SCAN+U relaxation in a fixed cell (132 atoms, 6 k-points, spin-polarised, cell with vacuum, 9 steps): 9.5 min on 32 vCPUs (Intel Xeon).", "r²SCAN+U single point with band energies, 4 runs (spin-polarised): from 36 s (44 atoms, 18 k-points, bands at 1 k-point) to 9.5 min (132 atoms, 6 k-points, bands at 17 k-points, cell with vacuum) on 16 vCPUs (AMD EPYC), summing to 28 min.", "HSE06 single point with band energies (44 atoms, 18 k-points, bands at 2 k-points, spin-polarised): 3.1 min on 32 vCPUs (AMD EPYC).", "PBEsol+U single point, 2 runs (44 atoms, 4 k-points, spin-polarised): 21 to 26 s each on 4 vCPUs (AMD EPYC).", "PBEsol+U search for the lowest filling of the orbitals (44 atoms, 4 k-points, spin-polarised, light settings): 6.9 min on 4 vCPUs (AMD EPYC).", "HSE06 single point with band energies (44 atoms, 18 k-points, bands at 2 k-points, spin-polarised): 15 min on 32 vCPUs (AMD EPYC).", "HSE06 single point, unfinished, 2 runs (88 atoms, 4 k-points, spin-polarised, cell with vacuum): 13 h each on 32 vCPUs (AMD EPYC).", "Together these used 865 vCPU-hours.", "These runs were for 5 cuts of its faces together."]}}